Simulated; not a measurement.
{"material": "amorphous Si₇₄Zr₁₆B₁₀ oxide", "family": "silicate glasses and oxynitrides", "design": {"base": "Si", "second": "B", "second_percent": 10, "third": "Zr", "third_percent": 16, "fourth": null, "fourth_percent": 0, "nitrogen": 0}, "nominal_atomic_percent": {"B": 3.39, "O": 66.1, "Si": 25.08, "Zr": 5.42}, "method": "The learned potential PET-MAD-S 1.6 cooled 6 melts of about 99 atoms (starting temperature 4300 to 4500 K) at 120 K/ps, with its pressure corrected to DFT's, to 45% of their starting temperature, and then to 300 K in a few ps. r²SCAN+rVV10 then relaxed each glass's atoms and volume at 0 K. Springs kept the hot anions from pairing. So fast a quench leaves more disorder than a real glass has, and the composition may really crystallise or unmix. VASP then calculated the cells in r²SCAN+rVV10 at one k-point, without spin. A learned potential proposes how the ions follow a strain or a field, and directions in which it slides are pinned. That can leave one cell's modulus a fifth too high. The moduli are Voigt's averages, an upper bound. Neighbours are counted within 1.32 times the cation's usual distance to its three nearest anions, and their means are over the cations. The mean bond length averages each kind of bond's median. The formation energy is from the elements' crystals and molecules, with no correction. The electrons' responses are plain r²SCAN's. The spectrum is of independent electrons on a finer mesh, with the empty bands raised by HSE06's shift. Tauc's line is fitted where α is 30,000 to 200,000 per cm, and no gap is given where it ends well below the cells' lowest transitions. The index is at 633 nm, from ε∞ in a finite field, with that spectrum's dispersion.", "check_against_measurements": {"summary": "Against measurements on dense films and bulk glasses of oxides and oxynitrides, this method's mean error, and its root-mean-square error in a change, were: density 1% low and 5% (45 cases); Young's modulus 18% low and 21% (29 cases); index 1% high and 3% (34 cases); dielectric constant κ 3% low and 37% (76 cases); Tauc gap 13% low and 23% (31 cases, and 1 with no value). Over amorphous materials of all sorts, they were 1% high and 2% for 50 bond lengths, and 1% high and 13% for 53 coordination numbers. No formation energy or thermal conductivity was compared.", "properties": {"density": {"bar": "met", "least_change_taken_as_resolved": "12%"}, "Young's modulus": {"bar": "missed, with an error in a change of 21% (23% among films), against a bar of 11% and 64% for predicting no change", "least_change_taken_as_resolved": "26%"}, "refractive index": {"bar": "missed, with an error in a change of 4.1% among films, against a bar of 3.5% and 19% for predicting no change", "least_change_taken_as_resolved": "7%"}, "dielectric constant κ": {"bar": "missed, with an error in a change of 37% (45% among films), against a bar of 15% and 90% for predicting no change", "least_change_taken_as_resolved": "45%"}, "Tauc gap": {"bar": "missed, with an error in a change of 23%, against a bar of 9% and 39% for predicting no change", "least_change_taken_as_resolved": "26%"}, "mean bond length": {"bar": "missed, with an error in a change of 2.7% among films, against a bar of 2% and 22% for predicting no change", "least_change_taken_as_resolved": "4%"}, "mean coordination number": {"bar": "missed, with an error in a change of 13% (15% among films), against a bar of 10% and 69% for predicting no change", "least_change_taken_as_resolved": "17%"}}}, "caution": "Some of these results are doubtful; see the notes after them.", "density_g_per_cm3": {"mean": 2.658, "standard_error": 0.034, "cells": 6}, "youngs_modulus_gpa": {"mean": 57.138, "standard_error": 3.3, "cells": 6}, "refractive_index": {"mean": 1.562, "standard_error": 0.005, "cells": 4}, "static_dielectric_constant": {"mean": 5.206, "standard_error": 0.102, "cells": 4}, "tauc_gap_ev": {"mean": 6.096, "standard_error": 0.131, "cells": 4}, "mean_coordination": {"mean": 4.089, "standard_error": 0.026, "cells": 6}, "mean_bond_length_angstrom": {"mean": 1.685, "standard_error": 0.006, "cells": 6}, "formation_energy_ev_per_atom": {"mean": -3.003, "standard_error": 0.014, "cells": 6}, "neighbours": {"B": {"O": {"number": 2.9, "median_distance_angstrom": 1.368}}, "O": {"B": {"number": 0.147, "median_distance_angstrom": 1.368}, "Si": {"number": 1.525, "median_distance_angstrom": 1.622}, "Zr": {"number": 0.424, "median_distance_angstrom": 2.022}}, "Si": {"O": {"number": 4.007, "median_distance_angstrom": 1.622}}, "Zr": {"O": {"number": 5.219, "median_distance_angstrom": 2.022}}}, "spectrum": {"note": "Near and below the gap it includes the defect states that so fast a quench leaves.", "photon_energy_ev": [5.1, 5.6, 6.1, 6.6, 7.1, 7.6, 8.1, 8.6, 9.1], "epsilon_2": [0.0, 0.0, 0.018, 0.149, 0.5, 0.951, 0.994, 1.093, 1.236]}, "notes_on_the_results": {"known_limit": "Over the 6 cells of amorphous Si₇₄Zr₁₆B₁₀ oxide, 2 of the 20 B atoms have only two neighbours. The learned potential's fast quench often leaves such atoms, so boron's coordination here, and the properties that depend on it, needn't be a real glass's.", "remarks": ["HSE06's highest filled and lowest empty levels at Γ, which may be a defect's, lie 5.78, 6.10, 6.14, 5.63 eV apart in the cells. It puts the six levels on each side of the gap 1.23 eV further apart, on average, than r²SCAN does.", "Tauc's line is fitted to the cells' mean r²SCAN spectrum of independent electrons, raised by that much, where α is 30,000 to 200,000 cm⁻¹. α first reaches 10,000 cm⁻¹ at 6.30 eV and 100,000 cm⁻¹ at 7.15 eV.", "The cells' own indices are 1.558, 1.551, 1.575, 1.565, and those cells' mean density is 2.624 g/cm³."]}, "run_times": ["melt and quench on the learned potential PET-MAD-S 1.6, 6 runs (98 to 100 atoms): 3,098 to 3,326 s each on 4 vCPUs (Intel Xeon).", "r²SCAN+rVV10 relaxation in VASP, 6 runs (98 to 100 atoms): 312 to 757 s each on 16 vCPUs (AMD EPYC).", "r²SCAN response to a field in VASP, 4 runs (98 to 100 atoms): 918 to 2,392 s each on 16 vCPUs (AMD EPYC, Intel Xeon).", "r²SCAN+rVV10 force constants in VASP, 4 runs (98 to 100 atoms): 479 to 672 s each on 16 vCPUs (AMD EPYC, Intel Xeon).", "r²SCAN+rVV10 elastic constants in VASP, 6 runs (98 to 100 atoms): 685 to 1,721 s each on 16 vCPUs (AMD EPYC, Intel Xeon).", "HSE06 levels in VASP, 4 runs (98 to 100 atoms): 134 to 188 s each on 16 vCPUs (AMD EPYC, Intel Xeon).", "r²SCAN optical spectrum in VASP, 4 runs (98 to 100 atoms): 443 to 1,215 s each on 16 vCPUs (AMD EPYC, Intel Xeon).", "r²SCAN response to a field in VASP (again, by damped steps, as the Born charges had missed their sum rule) (100 atoms): 1,841 s on 16 vCPUs (Intel Xeon)."]}